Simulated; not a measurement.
{"formula": "Ca2Rh3IrAs4", "space_group": "P-4m2", "property": "orbital make-up of the electronic states", "method": {"name": "r²SCAN, with Löwdin's projections of the states", "program": "our DFT code", "known_error": "In our tests on 61 crystals, our DFT code and VASP agreed within 0.05 eV on a centre and 1 point on a share nine times in ten, but another choice of orbitals often changes a share by 10 to 60% of itself, and typically moves a centre by 0.1 eV, or by 0.3 for an early metal's d and 0.7 for a metal's p."}, "notes": ["Our DFT code projects the states on free atoms' orbitals, made orthogonal by Löwdin's method, and our own script averages over energy, so counts and shares are approximate.", "A shell's centre is the mean energy of the middle 80% of its filled states, over all its element's atoms, and its marks are the means around their 10% and 90% points. Its count includes its share of the bonds, so a formally empty shell has one too.", "Energies are from the Fermi level, and states are counted down to −12 eV, or −17 for As 4s and As 4p. A shell may have gaps between its marks, so its centre is a mean and needn't be a level. Weight in a distant band can pull a mark far out, and the centre too.", "Densities of states are of both spins, and are converged to about 5%, except beside narrow peaks and in dips. Those at the Fermi level are averaged over about 0.1 eV, so beside a steep edge they take in its tail.", "The rest of the states lies in shells that aren't named, such as most elements' outer s, or in no orbital, as between the atoms. Most metals' empty p shells aren't projected on, so their neighbours' counts and shares take in part of that weight.", "The empty d shell of Ca is projected on for the shares, and not for the counts.", "The d shell of Ca is wide enough to take in part of the neighbours' states, so its weight at the Fermi level can be too high.", "These states are calculated without spin–orbit coupling, which would split Ir 5d."], "values": {"filled_shells": {"Rh 4d": {"electrons_per_atom": 8.4, "centre_eV": -3.02, "lower_mark_eV": -5.4, "upper_mark_eV": -1.2}, "Ir 5d": {"electrons_per_atom": 8.0, "centre_eV": -3.26, "lower_mark_eV": -5.6, "upper_mark_eV": -1.4}, "As 4s": {"electrons_per_atom": 1.6, "centre_eV": -12.11, "lower_mark_eV": -13.3, "upper_mark_eV": -6.1}, "As 4p": {"electrons_per_atom": 3.7, "centre_eV": -4.54, "lower_mark_eV": -6.6, "upper_mark_eV": -1.0}}, "states_at_the_fermi_level_per_eV_per_atom": 0.43, "mean_states_per_eV_per_atom_in_ranges_from_the_fermi_level": {"−1.5 to 0 eV": 0.51, "−0.3 to 0 eV": 0.43, "0 to 0.3 eV": 0.54, "0 to 1.5 eV": 0.43}, "shares_at_the_fermi_level_percent": {"Rh 4d": 35, "As 4p": 29, "Ir 5d": 13, "Ca 3d": 12, "As 4s": 5, "the rest": 6}, "states_at_the_fermi_level_per_eV_per_atom_of_its_element": {"Ca 3d": 0.26, "Rh 4d": 0.5, "Ir 5d": 0.54, "As 4s": 0.055, "As 4p": 0.3}}, "structure": {"cell": {"a": 4.209, "c": 10.078}, "sites": [["Ca", "2g", 0, 0.5, 0.2563], ["Rh", "1a", 0, 0, 0], ["Rh", "2g", 0, 0.5, 0.6243], ["Ir", "1b", 0.5, 0.5, 0], ["As", "1c", 0.5, 0.5, 0.5], ["As", "1d", 0, 0, 0.5], ["As", "2g", 0, 0.5, 0.8638]], "relaxed_in": "r²SCAN", "starting_structure": "a calculated one from the Alexandria database"}, "ground_state": {"method": "r²SCAN", "program": "our DFT code", "energy_above_hull_meV_per_atom": 62, "magnetic_order": "none"}, "notes_on_the_results": {"notes": ["Within 1.5 eV of the Fermi level the density of states, per eV and atom and averaged over about 0.1 eV, is highest (0.75) at +0.35 eV. Within 1.5 eV of the Fermi level it is lowest (0.24) at +1.05 eV."]}, "run_times": {"this_property": ["Our DFT code, r²SCAN single point with density of states, 2 runs (10 atoms, 324 k-points, 1,792-point k-mesh for the density of states): 33 to 36 s each on 16 vCPUs (AMD EPYC).", "Of these, the runs added for the analysis of the shells (methods run: r²SCAN) used 9.6 vCPU-minutes.", "Of these, the runs added for the analysis of the Fermi level (methods run: r²SCAN) used 8.8 vCPU-minutes.", "A calculation may also rest on runs that weren't added for it."]}}